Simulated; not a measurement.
{"formula": "MgSnP2", "space_group": "I-42d", "property": "Seebeck coefficient against doping and temperature", "of": {"carriers": "holes"}, "method": {"name": "Boltzmann equation at a constant relaxation time, on HSE06's bands with spin–orbit coupling, as our own script fitted them to its levels and r²SCAN's", "program": "The DFT code and BoltzTraP2 26.3.1"}, "notes": ["BoltzTraP2 interpolated the bands from 178 k-points that symmetry leaves distinct, and misses further points near the edges by about 2 meV.", "Each mass is that of one parabolic band with as many holes and the same conductivity or Seebeck coefficient.", "The values without an axis are for grains of all orientations side by side.", "While one sign of carrier conducts, the coefficient depends on how the relaxation time changes with energy, and not on its length. The second set of values has scattering in proportion to the density of states, which in doped crystals missed measurements by more, nearly always falling short, and sometimes had the wrong sign.", "Doping only moves the Fermi level in the static crystal's bands, which is crude at 10²¹ per cm³. Phonon drag and polarons are left out, and whether the crystal can be so doped or so heated isn't calculated.", "The remaining notes are on the crystal's structure and ground state.", "The gap in r²SCAN is typically 20 to 30% too narrow, by our tests."], "caution": "Some of these results are doubtful; see the notes after them.", "structure": {"cell": {"a": 5.901, "c": 11.496}, "sites": [["Mg", "4a", 0, 0, 0], ["Sn", "4b", 0, 0, 0.5], ["P", "8d", 0.2537, 0.25, 0.125]], "relaxed_in": "r²SCAN", "starting_structure": "a calculated one from the Materials Project"}, "values": {"net_doping_per_cm3": [1e+18, 1e+19, 1e+20, 1e+21], "seebeck_coefficient_microvolt_per_K": {"300 K": [497, 311, 165, 62], "600 K": [648, 451, 266, 112], "900 K": [716, 518, 324, 149]}, "seebeck_coefficient_with_scattering_by_density_of_states_microvolt_per_K": {"300 K": [355, 174, 70, 35], "600 K": [514, 320, 157, 62], "900 K": [605, 408, 224, 87]}, "seebeck_coefficient_by_axis_microvolt_per_K": {"a": {"300 K": [511, 321, 166, 63], "600 K": [650, 453, 266, 112], "900 K": [716, 518, 324, 147]}, "c": {"300 K": [476, 294, 165, 62], "600 K": [644, 448, 265, 113], "900 K": [716, 518, 325, 151]}}, "conductivity_over_relaxation_time_1e18_per_ohm_m_s": {"300 K": [0.045, 0.44, 4.0, 37], "600 K": [0.039, 0.39, 3.8, 36], "900 K": [0.037, 0.36, 3.6, 34]}, "conductivity_over_relaxation_time_by_axis_1e18_per_ohm_m_s": {"a": {"300 K": [0.042, 0.41, 3.9, 36], "600 K": [0.038, 0.38, 3.8, 35], "900 K": [0.036, 0.36, 3.5, 33]}, "c": {"300 K": [0.052, 0.49, 4.1, 38], "600 K": [0.041, 0.41, 4.0, 37], "900 K": [0.038, 0.38, 3.8, 35]}}, "fermi_level_below_the_valence_band_top_eV": {"300 K": [-0.07, 0.0, 0.08, 0.23], "600 K": [-0.22, -0.1, 0.03, 0.22], "900 K": [-0.41, -0.23, -0.04, 0.19]}, "conductivity_mass_in_electron_masses": {"300 K": [0.62, 0.64, 0.71, 0.76], "600 K": [0.72, 0.72, 0.74, 0.78], "900 K": [0.77, 0.77, 0.78, 0.84]}, "seebeck_mass_in_electron_masses": {"300 K": [1.0, 1.1, 1.5, 2.1], "600 K": [1.7, 1.7, 1.8, 2.1], "900 K": [1.9, 1.9, 1.9, 2.0]}, "highest_power_factor_over_relaxation_time_1e10_W_per_m_K2_s": {"300 K": 15, "600 K": 46, "900 K": 74}, "doping_at_that_power_factor_per_cm3": {"300 K": 6e+20, "600 K": 8e+20, "900 K": 1e+21}, "seebeck_coefficient_at_that_power_factor_microvolt_per_K": {"300 K": 82, "600 K": 124, "900 K": 149}, "with_a_coefficient_of_at_least_100_microvolt_per_K": {"highest_power_factor_over_relaxation_time_1e10_W_per_m_K2_s": {"300 K": 15}, "doping_at_that_power_factor_per_cm3": {"300 K": 4e+20}, "seebeck_coefficient_at_that_power_factor_microvolt_per_K": {"300 K": 101}}, "gap_of_these_bands_eV": 2.09}, "ground_state": {"method": "r²SCAN", "program": "dft", "energy_above_hull_meV_per_atom": 0, "magnetic_order": "none"}, "notes_on_the_results": {"notes": ["The bands are r²SCAN's, corrected by a fit to HSE06's own levels at 48 k-points. Near the edges the fit misses a point that is left out of it by about 3 meV, on average.", "The bands have a gap of 2.09 eV, against a gap of 1.76 eV in r²SCAN with spin–orbit coupling.", "Within 0.3 eV of their top, the valence bands have maxima at Γ (one valley), at Γ (one valley, 0.08 eV lower) and at Γ (one valley, 0.15 eV lower).", "The highest power factor is sought among the dopings of 10¹⁷ to 10²¹ per cm³ that give the coefficient the carriers' own sign, and leave the Fermi level within 0.5 eV of the gap. At 900 K it is still rising at one of those limits. At 300 K its coefficient is under 100 μV/K in size, so the carriers' own conduction of heat would leave a poor thermoelectric."], "on_the_method": {"known_error": "In our only tests with gaps over 1 eV in r²SCAN, on three oxides and TiCoSb, whose gaps reach 2.2 eV, it fell short of all 14 measured coefficients, typically by a third."}}, "run_times": {"this_property": ["r²SCAN+SOC single point with band energies, 3 runs (8 atoms, 75 k-points): from 14 s (bands at 27 k-points) to 27 s (bands at 108 k-points) on 16 vCPUs (AMD EPYC), summing to 66 s.", "r²SCAN+SOC single point with band energies, 2 runs (8 atoms, 75 k-points): 16 s (bands at 3 k-points) and 22 s (bands at 8 k-points) on 4 vCPUs (AMD EPYC).", "Gaussian-process model of a hybrid's correction to the bands, 3 runs: 1 to 2 s each on 4 vCPUs (AMD EPYC), summing to 4 s.", "HSE06+SOC single point with band energies, 2 runs (8 atoms, 32 k-points, light settings): 1.9 min (bands at 18 k-points) and 3.4 min (bands at 22 k-points) on 16 vCPUs (AMD EPYC).", "BoltzTraP2, band interpolation and Boltzmann transport (8 atoms, 18 bands, 178 irreducible k-points): 10 s on 4 vCPUs (AMD EPYC).", "BoltzTraP2, band interpolation and search for valleys (8 atoms, 18 bands, 178 irreducible k-points): 10 s on 4 vCPUs (AMD EPYC).", "Together these used 1.8 vCPU-hours."]}}